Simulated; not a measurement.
{"formula": "RbCrP2Se3S4", "space_group": "C2", "property": "refractive index and optical absorption", "method": {"name": "r²SCAN+rVV10 by independent particles, moved to HSE06's gap, without excitons, local fields, phonons or spin–orbit coupling", "program": "dft", "known_error": "We have no test on magnets, and in our tests on 54 other crystals with direct gaps over 1.2 eV, it missed the refractive index measured below the gap by 3% on average."}, "notes": ["In a magnet one shift for all transitions is crude, and those within an ion's own shell, which colour many such crystals, are missing.", "HSE06 can open a false gap in a magnetic chalcogenide, pnictide or intermetallic compound of V, Cr, Fe, Co or Ni that is really a metal, or make a real gap far too wide: in one of our tests three times the measured one.", "The onsets share the error of HSE06's gap. In our tests on 44 magnetic insulators of 3d metals, HSE06 missed the measured gap, mostly an edge of absorption, by 0.7 eV on average, and was usually too wide.", "The remaining notes are on the crystal's structure and ground state.", "Without a U, the gap in r²SCAN+rVV10 of a compound with moments on an open d shell can be several times too narrow.", "r²SCAN+rVV10 can choose the wrong magnetic order, or give one to a crystal that really has none."], "structure": {"cell": {"a": 8.795, "b": 9.869, "c": 6.515, "beta": 94.83}, "sites": [["Rb", "2a", 0, 0, 0], ["Cr", "2b", 0, 0.6223, 0.5], ["P", "4c", 0.2046, 0.2664, 0.579], ["Se", "2b", 0, 0.1258, 0.5], ["Se", "4c", 0.1369, 0.4472, 0.7382], ["S", "4c", 0.165, 0.6456, 0.2244], ["S", "4c", 0.1735, 0.7884, 0.6683]], "relaxed_in": "r²SCAN+rVV10", "starting_structure": "a calculated one from the Open Quantum Materials Database"}, "values": {"refractive_index_at_long_wavelengths": 2.36, "electronic_permittivity": 5.56, "refractive_index_at_589_nm": 2.52, "refractive_index_at_589_nm_by_polarisation": {"along c": 2.32, "along b": 2.61, "perpendicular to the bc plane": 2.62}, "birefringence_at_long_wavelengths": 0.218, "birefringence_at_589_nm": 0.298, "abbe_number": 9.5, "onset_of_direct_absorption_at_1_per_μm_eV": 2.9, "onset_above_band_gap_eV": 0.01, "onset_of_direct_absorption_at_10_per_μm_eV": 3.23, "direct_absorption_at_589_nm_per_μm": 0, "efficiency_of_an_ideal_solar_cell_0.5_μm_thick_by_direct_absorption_percent": 5.7}, "ground_state": {"method": "r²SCAN+rVV10", "program": "dft", "energy_above_hull_meV_per_atom": 3, "magnetic_order": "antiferromagnetic"}, "notes_on_the_results": {"notes": ["Every transition is moved up by 0.84 eV, which makes the least direct gap 2.89 eV, as in HSE06. That is also its band gap.", "The transition across r²SCAN+rVV10's least direct gap is weak: its Kane energy 2|p|²/m is 0.11 eV, as a mean over polarisations. The first transition at that point whose mean Kane energy is 1 eV or more lies 1.02 eV higher.", "Some polarisation reaches 1 per μm at 2.89 eV, and at 3.03 eV all of them do, a spread of 0.14 eV. The first polarisation lies at 18° from a and the last at 17° from c, 86° apart.", "Up to 10 eV, the mean ε₂, smoothed by 0.1 eV, has peaks of 6.4 at 4.8 eV, 5.6 at 5.6 eV and 5.8 at 8.9 eV.", "Sunlight (AM1.5G) offers 2.5 mA/cm² above the band gap of 2.89 eV, of which a film 500 nm thick on a mirror, with no reflection at its front, absorbs 2.4. With only the radiative loss of a perfect absorber with that gap, a film's efficiency would be 5.7%."]}, "run_times": {"this_property": ["HSE06 single point with band energies (22 atoms, 16 k-points, bands at 6 k-points, spin-polarised): 69 s on 32 vCPUs (Intel Xeon).", "r²SCAN+rVV10 single point with independent-particle optics (22 atoms, 72 k-points, 217 bands, k·p interpolation between the k-points, spin-polarised): 3.7 min on 16 vCPUs (Intel Xeon).", "r²SCAN+rVV10 single point with independent-particle optics (22 atoms, 72 k-points, 1 k-point for the optics, 49 empty bands, spin-polarised): 2.0 min on 16 vCPUs (Intel Xeon).", "Together these used 2.1 vCPU-hours."]}}